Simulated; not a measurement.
{"formula": "Ti2IrAu2", "space_group": "Cmmm", "property": "altermagnetism and spin splitting", "method": {"name": "r²SCAN", "program": "dft", "known_error": "Its classing of a given order agreed with a second analysis for all 137 antiferromagnets in our tests, so it is as sure as the calculated order and structure."}, "notes": ["The values leave out spin–orbit coupling.", "The remaining notes are on the crystal's structure and ground state.", "r²SCAN can give a metal moments that are too large, or that the real one lacks, and can choose the wrong order."], "structure": {"cell": {"a": 2.895, "b": 19.839, "c": 2.891}, "sites": [["Ti", "4i", 0, 0.0882, 0], ["Ir", "2c", 0.5, 0, 0.5], ["Au", "4j", 0, 0.3128, 0.5]], "relaxed_in": "r²SCAN", "starting_structure": "a calculated one from the Alexandria database"}, "values": {"is_altermagnet": false, "largest_spin_moment_within_a_sphere_μB": 0.51}, "ground_state": {"method": "r²SCAN", "program": "dft", "energy_above_hull_meV_per_atom": 93, "magnetic_order": "antiferromagnetic"}, "notes_on_the_results": {"notes": ["In the calculated order, spins are parallel out to 2.89 Å, and opposed in all of the Ti–Ti pairs at 3.50 Å and in none at 4.09 Å. The real crystal's pattern can be another.", "It isn't an altermagnet, since a translation takes one spin's atoms to the other's, which makes the two spins' bands the same at every k-point. None of the orders that were searched is one."]}}